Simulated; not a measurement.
{"material": "amorphous As₄₅Se₅₅", "family": "selector and phase-change alloys", "design": {"base": "Se", "second": "As", "second_percent": 45, "third": null, "third_percent": 0, "fourth": null, "fourth_percent": 0}, "nominal_atomic_percent": {"As": 45.0, "Se": 55.0}, "method": "One cell of this glass, which learned potentials quenched from the melt and DFT then relaxed. One cell's values scatter about the glass's. The melts were cooled under a load, which was chosen to bring six trial glasses near their measured densities. So fast a quench leaves more disorder than a real glass has, and the composition may really crystallise or unmix. VASP then calculated the cells in r²SCAN+rVV10 at one k-point, without spin. A cell counts as relaxed if no force is over 0.15 eV/Å. A learned potential proposes how the ions follow a strain or a field, and directions in which it slides are pinned. That can leave one cell's modulus a fifth too high. The moduli are Voigt's averages, an upper bound. Neighbours are counted within 0.4 Å of the sum of their covalent radii but not across four-membered rings, and their means are over the atoms. The mean bond length averages each kind of bond's median. The formation energy is from the elements' crystals and molecules, whose runs had their own cutoff and k-meshes, with no correction. The electrons' responses are plain r²SCAN's. The spectrum is of independent electrons on a finer mesh, with the empty bands raised by HSE06's shift. Tauc's line is fitted where α is 100,000 to 400,000 per cm. The index is at 1550 nm, from that spectrum alone. The index leaves out the defects' absorption, below the Tauc gap or under 0.25 eV in r²SCAN. A nearly gapless cell's index can be a fifth from the others'.", "check_against_measurements": {"summary": "Against measurements on chalcogenide films and glasses, this method's mean error, and its root-mean-square error in a change, were: density 3% low and 4% (32 cases, and 1 with no value); Young's modulus 14% low and 20% (32 cases); index 7% high and 11% (18 cases); dielectric constant κ 4% high and 24% (8 cases, and 2 with no value); Tauc gap 22% low and 29% (27 cases). Over amorphous materials of all sorts, they were 1% high and 2% for 50 bond lengths, and 1% high and 13% for 53 coordination numbers. Between like materials the Tauc gap did no better than predicting no change. There were too few cases to judge dielectric constant κ. No formation energy or thermal conductivity was compared.", "properties": {"density": {"bar": "met", "least_change_taken_as_resolved": "10%"}, "Young's modulus": {"bar": "missed, with an error in a change of 20%, against a bar of 13% and 44% for predicting no change", "least_change_taken_as_resolved": "22%"}, "refractive index": {"bar": "missed, with an error in a change of 11%, against a bar of 3.5% and 22% for predicting no change", "least_change_taken_as_resolved": "13%"}, "mean bond length": {"bar": "missed, with an error in a change of 2.7% among films, against a bar of 2% and 22% for predicting no change", "least_change_taken_as_resolved": "4%"}, "mean coordination number": {"bar": "missed, with an error in a change of 13% (15% among films), against a bar of 10% and 69% for predicting no change", "least_change_taken_as_resolved": "17%"}}, "failed": {"Tauc gap, between like materials": "an error in a change of 29%, against a bar of 9% and 24% for predicting no change"}}, "atoms_in_the_cell": {"As": 46, "Se": 56}, "density_g_per_cm3": 4.507, "youngs_modulus_gpa": 15.698, "mean_coordination": 2.451, "mean_bond_length_angstrom": 2.44, "formation_energy_ev_per_atom": -0.021, "bulk_modulus_gpa": 14.095, "shear_modulus_gpa": 5.972, "failures": [], "structure_from_the_learned_potential": {"cubic_cell_side_angstrom": 14.26, "positions_angstrom": {"As": [[6.669, 8.822, 9.671], [13.213, 10.532, 8.186], [13.432, 0.267, 12.273], [8.559, 10.645, 0.821], [0.828, 7.18, 3.028], [5.571, 0.51, 4.54], [7.543, 5.437, 5.873], [7.488, 0.812, 6.245], [10.394, 3.753, 9.524], [2.044, 13.78, 4.459], [8.904, 12.862, 14.022], [5.652, 2.922, 3.76], [8.77, 7.82, 8.706], [10.978, 11.357, 4.024], [13.214, 0.327, 5.716], [12.95, 6.085, 11.328], [9.09, 4.022, 12.31], [2.502, 1.409, 13.498], [3.599, 5.984, 4.335], [12.2, 2.013, 13.694], [1.806, 2.934, 6.018], [11.367, 4.967, 13.04], [3.219, 7.451, 12.18], [9.827, 13.639, 3.953], [8.54, 2.288, 1.144], [7.949, 9.115, 11.763], [1.227, 1.598, 8.069], [1.274, 3.875, 9.109], [12.078, 4.629, 7.898], [6.211, 10.986, 6.743], [1.483, 9.077, 9.338], [6.071, 0.525, 12.916], [11.574, 13.141, 9.527], [4.224, 9.495, 11.305], [4.433, 2.18, 10.467], [12.269, 5.751, 4.288], [6.742, 7.576, 3.113], [1.895, 7.43, 0.826], [9.823, 6.161, 2.052], [13.862, 0.345, 1.681], [7.851, 1.045, 9.96], [6.085, 7.437, 5.482], [13.078, 8.371, 14.225], [6.47, 7.929, 13.393], [4.556, 13.376, 2.431], [0.226, 10.192, 4.953]], "Se": [[2.165, 10.659, 11.029], [11.232, 7.701, 3.341], [1.762, 4.943, 3.138], [14.165, 2.581, 0.856], [3.962, 13.668, 13.188], [3.515, 8.444, 8.184], [8.652, 13.007, 5.956], [11.165, 1.186, 4.807], [11.523, 0.384, 1.088], [2.597, 8.17, 4.352], [3.233, 11.814, 3.682], [1.082, 5.046, 6.984], [12.81, 8.491, 11.841], [10.775, 11.82, 12.785], [7.639, 5.702, 8.269], [5.366, 6.354, 11.896], [3.751, 0.231, 6.05], [2.815, 0.789, 2.548], [5.032, 6.109, 2.332], [12.052, 6.709, 9.175], [3.962, 10.237, 6.679], [11.291, 4.324, 2.525], [10.429, 6.971, 14.096], [13.706, 12.184, 10.029], [9.132, 7.179, 11.049], [7.114, 12.635, 12.475], [10.069, 11.508, 10.586], [12.869, 8.838, 5.881], [9.466, 1.685, 12.507], [11.336, 11.901, 7.462], [10.819, 10.775, 1.668], [8.04, 2.922, 3.503], [6.518, 0.964, 1.01], [10.714, 5.56, 6.135], [0.759, 11.501, 6.946], [7.668, 9.113, 6.083], [3.974, 3.149, 12.662], [0.303, 13.296, 14.002], [12.395, 3.169, 10.678], [14.147, 6.177, 0.168], [1.869, 6.862, 10.273], [9.601, 1.719, 8.426], [5.721, 3.791, 6.033], [7.9, 4.373, 0.188], [13.114, 1.374, 7.906], [14.251, 2.259, 4.588], [7.315, 11.233, 2.815], [1.038, 9.57, 0.284], [3.699, 3.924, 8.991], [6.634, 3.127, 10.203], [1.08, 1.55, 11.564], [4.853, 9.716, 13.66], [6.829, 11.125, 9.044], [5.566, 9.665, 2.71], [13.234, 11.865, 3.543], [6.323, 0.071, 8.168]]}}, "structure_relaxed_by_dft": {"cubic_cell_side_angstrom": 14.259, "positions_angstrom": {"As": [[6.763, 8.733, 9.559], [13.072, 10.745, 8.022], [13.878, 14.143, 12.128], [8.279, 10.552, 1.076], [0.86, 7.362, 3.007], [5.587, 0.649, 4.509], [7.676, 5.539, 5.922], [7.621, 0.742, 6.014], [10.481, 3.54, 9.874], [2.076, 13.962, 4.349], [8.952, 12.66, 14.224], [5.724, 3.075, 3.858], [8.962, 7.931, 8.693], [11.098, 11.635, 4.045], [13.089, 0.439, 5.493], [13.082, 6.226, 11.489], [8.784, 4.387, 12.352], [2.572, 1.251, 13.299], [3.444, 5.74, 4.296], [11.668, 2.535, 13.608], [1.734, 3.018, 5.891], [11.178, 5.205, 13.059], [3.103, 7.413, 11.992], [9.917, 13.784, 3.448], [8.628, 2.492, 1.124], [7.825, 9.048, 11.777], [1.206, 1.556, 7.881], [1.22, 3.719, 9.121], [12.303, 4.358, 8.301], [6.266, 11.064, 6.799], [1.524, 9.156, 9.133], [6.255, 0.557, 13.029], [11.416, 13.123, 9.999], [4.233, 9.435, 11.16], [4.519, 2.151, 10.408], [12.358, 5.48, 4.604], [6.585, 7.549, 3.202], [2.013, 7.473, 0.838], [9.913, 6.157, 2.305], [13.777, 0.595, 1.269], [7.816, 1.017, 9.849], [6.032, 7.415, 5.629], [13.247, 8.742, 14.256], [6.359, 7.706, 13.282], [4.539, 13.557, 2.274], [0.251, 10.423, 4.924]], "Se": [[2.188, 10.661, 10.882], [11.143, 7.482, 3.961], [1.543, 5.022, 2.957], [14.069, 2.663, 0.025], [4.149, 13.646, 13.517], [3.573, 8.511, 8.053], [8.47, 12.888, 5.22], [10.983, 1.277, 4.724], [11.553, 0.23, 0.524], [2.61, 7.947, 4.609], [3.224, 11.978, 3.534], [1.023, 5.041, 7.076], [12.927, 8.587, 11.837], [10.627, 11.256, 13.049], [7.876, 5.765, 8.33], [5.209, 6.198, 11.743], [3.779, 0.343, 6.015], [2.822, 1.028, 2.473], [4.958, 6.022, 2.345], [12.178, 6.614, 9.274], [4.005, 10.383, 6.634], [11.46, 4.324, 2.637], [10.565, 7.132, 0.132], [13.561, 12.21, 10.702], [9.447, 7.431, 11.034], [7.201, 12.589, 12.634], [10.034, 11.305, 10.806], [12.731, 9.295, 6.087], [9.032, 1.974, 12.577], [11.205, 12.244, 7.74], [10.394, 10.198, 2.174], [8.106, 2.968, 3.544], [6.702, 1.022, 1.102], [10.851, 4.816, 6.434], [0.634, 11.861, 6.859], [7.639, 9.129, 6.083], [4.009, 3.075, 12.592], [0.599, 13.148, 14.085], [12.359, 2.726, 11.191], [14.056, 6.478, 0.353], [1.775, 6.893, 10.051], [9.679, 1.711, 8.493], [5.964, 3.821, 6.171], [7.863, 4.64, 0.377], [13.075, 1.282, 7.77], [14.182, 2.381, 4.452], [6.754, 11.181, 2.846], [1.279, 9.674, 0.246], [3.643, 3.775, 8.869], [6.648, 3.152, 9.93], [1.716, 0.625, 11.126], [4.803, 9.551, 13.549], [6.869, 11.103, 9.105], [5.212, 9.418, 2.541], [13.347, 11.75, 3.198], [6.55, 14.202, 8.002]]}}, "run_times": ["melt and quench on a learned NEP in LAMMPS, and an anneal on PET-MAD-S 1.6, 6 runs (98 to 102 atoms): 1,092 to 1,535 s each on 4 vCPUs (AMD EPYC).", "r²SCAN+rVV10 relaxation in VASP, 6 runs (98 to 102 atoms): 554 to 2,174 s each on 16 vCPUs (AMD EPYC, Intel Xeon).", "r²SCAN response to a field in VASP, 4 runs (98 to 102 atoms): 1,520 to 2,463 s each on 16 vCPUs (AMD EPYC).", "r²SCAN+rVV10 force constants in VASP, 4 runs (98 to 102 atoms): 531 to 682 s each on 16 vCPUs (AMD EPYC).", "r²SCAN+rVV10 elastic constants in VASP, 6 runs (98 to 102 atoms): 700 to 1,324 s each on 16 vCPUs (AMD EPYC, Intel Xeon).", "HSE06 levels in VASP, 4 runs (98 to 102 atoms): 207 to 293 s each on 16 vCPUs (AMD EPYC, Intel Xeon).", "r²SCAN optical spectrum in VASP, 4 runs (98 to 102 atoms): 321 to 637 s each on 16 vCPUs (AMD EPYC)."]}